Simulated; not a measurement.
{"formula": "V2Mn3Ge2", "space_group": "R3m", "property": "electric field gradients and quadrupole couplings", "method": {"name": "r²SCAN", "program": "dft", "known_error": "In our tests on 74 crystals, none a known magnet or with a U, 83 quadrupole couplings lay typically 10% from the measured ones, but small ones can be far off, and in four salts with nearly degenerate d orbitals Fe's Mössbauer splittings were mostly 1.6 to 3 times too large."}, "notes": ["The gradients are for atoms at rest. Vzz is the tensor's principal value of largest size. A coupling is the size of eQVzz/h, for the isotope's tabulated quadrupole moment Q (Stone, IAEA, INDC(NDS)-0833, 2021). A site's number counts its element's sites in the structure's order.", "The gradients are those of the magnetic state, whose order, uneven filling of the orbitals or slight distortion can give a site a gradient or an asymmetry that the structure's symmetry forbids. Where it makes a site's atoms differ, the largest is given. An NQR line leaves out the hyperfine field of that order, which would split it.", "The remaining notes are on the crystal's structure and ground state.", "r²SCAN can give a metal moments that are too large, or that the real one lacks, and can choose the wrong order.", "r²SCAN's large moments on Mn made several metals' volumes over 5% too large in our tests."], "structure": {"cell": {"a": 4.209, "c": 20.277}, "sites": [["V", "3a", 0, 0, 0], ["V", "3a", 0, 0, 0.4914], ["Mn", "3a", 0, 0, 0.1238], ["Mn", "3a", 0, 0, 0.6199], ["Mn", "3a", 0, 0, 0.8729], ["Ge", "3a", 0, 0, 0.2547], ["Ge", "3a", 0, 0, 0.7441]], "relaxed_in": "r²SCAN", "starting_structure": "a calculated one from the Open Quantum Materials Database"}, "values": {"sites": {"V1": {"Vzz_1e21_V_per_m2": -1.52, "asymmetry": 0.0, "Vzz_axis": "along c (towards a neighbouring Mn)", "isotope": "51V", "quadrupole_coupling_size_MHz": 1.91, "highest_NQR_line_MHz": 0.41}, "V2": {"Vzz_1e21_V_per_m2": 3.01, "asymmetry": 0.0, "Vzz_axis": "along c (towards a neighbouring Mn)", "isotope": "51V", "quadrupole_coupling_size_MHz": 3.78, "highest_NQR_line_MHz": 0.81}, "Mn1": {"Vzz_1e21_V_per_m2": 0.41, "asymmetry": 0.0, "isotope": "55Mn", "quadrupole_coupling_size_MHz": 3.29, "highest_NQR_line_MHz": 0.987}, "Mn2": {"Vzz_1e21_V_per_m2": -0.28, "asymmetry": 0.0, "isotope": "55Mn", "quadrupole_coupling_size_MHz": 2.22, "highest_NQR_line_MHz": 0.667}, "Mn3": {"Vzz_1e21_V_per_m2": -0.75, "asymmetry": 0.0, "isotope": "55Mn", "quadrupole_coupling_size_MHz": 5.97, "highest_NQR_line_MHz": 1.79}, "Ge1": {"Vzz_1e21_V_per_m2": 3.47, "asymmetry": 0.0, "isotope": "73Ge", "quadrupole_coupling_size_MHz": 16.4, "highest_NQR_line_MHz": 2.74}, "Ge2": {"Vzz_1e21_V_per_m2": -1.71, "asymmetry": 0.0, "isotope": "73Ge", "quadrupole_coupling_size_MHz": 8.12, "highest_NQR_line_MHz": 1.35}}}, "ground_state": {"method": "r²SCAN", "program": "dft", "energy_above_hull_meV_per_atom": 84, "magnetic_order": "ferrimagnetic"}, "notes_on_the_results": {"notes": ["By Löwdin's projections, V1's d orbitals hold 3.89 electrons, and dxy + dx²−y² − (dxz + dyz)/2 − dz² is −0.05, with z along the axis of Vzz; V2's d orbitals hold 3.95 electrons, and dxy + dx²−y² − (dxz + dyz)/2 − dz² is +0.08, with z along the axis of Vzz. These counts move charge from anions to cations, so they compare only between sites with like neighbours, and to about 0.03 electron. A positive imbalance makes Vzz more positive, but uneven p orbitals, which aren't counted, often outweigh it.", "At Mn1, Mn2, Mn3, Ge1 and Ge2, a coarser mesh of k-points may change the gradient by up to a quarter, or by 0.04 × 10²¹ V/m² where it is small."]}, "run_times": {"this_property": ["r²SCAN single point with electric field gradients, 2 runs (7 atoms, spin-polarised): 74 s (2,048 k-points) and 2.5 min (4,000 k-points) on 16 vCPUs (AMD EPYC).", "r²SCAN single point (7 atoms, 864 k-points, spin-polarised): 2.3 min on 4 vCPUs (AMD EPYC).", "Together these used 69 vCPU-minutes."]}}